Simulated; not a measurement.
{"formula": "CsRbAl2F8", "space_group": "R-3", "property": "relaxed structure and formation energy", "method": {"name": "r²SCAN", "program": "dft", "known_error": "On oxides and halides in our tests, it missed measured formation enthalpies by 0.07 eV per atom and volumes by 1% on average. Its competing phases and elements may have used any of our builds. Put on one zero, their energies agreed within 0.13 meV per atom in nine of ten, but about one magnetic run in fifty ended in another state."}, "notes": ["A learned potential took the relaxation's first steps, and DFT finished it. No distortion of lower symmetry was looked for, except any that an order of spins or orbitals brings, so the crystal may be unstable against one.", "The hull is built from a list of measured and predicted phases of these elements, in the same method. Most of those were relaxed by a learned potential and then loosely by DFT, which in a few left the potential's cell as it was.", "A label such as F1 counts that element's sites, in the structure's order.", "The formation energy is relative to bcc Cs, bcc Rb, fcc Al and F₂ molecules.", "Our list of phases has no other structure of this formula, so none was compared.", "The gap of a halide in r²SCAN is typically 25 to 35% too narrow, by our tests."], "caution": "Some of these results are doubtful; see the notes after them.", "structure": {"cell": {"a": 6.381, "c": 19.664}, "sites": [["Cs", "3a", 0, 0, 0], ["Rb", "3b", 0, 0, 0.5], ["Al", "6c", 0, 0, 0.2598], ["F", "6c", 0, 0, 0.3454], ["F", "18f", 0.0342, 0.2652, 0.767]], "relaxed_in": "r²SCAN", "before_relaxation": {"source": "a calculated one from the Alexandria database", "space_group": "R-3", "cell": {"a": 6.046, "c": 23.455}, "sites": [["Cs", "3a", 0, 0, 0], ["Rb", "3b", 0, 0, 0.5], ["Al", "6c", 0, 0, 0.2552], ["F", "6c", 0, 0, 0.3278], ["F", "18f", 0.0434, 0.286, 0.7674]]}}, "values": {"formation_energy_eV_per_atom": -3.541, "energy_above_hull_meV_per_atom": 112, "cohesive_energy_eV_per_atom": 4.84, "band_gap_eV": 7.61, "gap_is_direct": false, "least_direct_gap_eV": 7.77, "density_g_per_cm3": 3.05, "volume_Å3_per_atom": 19.26, "magnetic_order": "none", "dimensions_of_bonding": 3, "is_polar": false, "nearest_neighbours_Å": {"Al–F": 1.68, "Rb–F": 2.9, "Cs–F": 3.03}, "neighbours": {"Cs": "6 F at 3.03 Å [CsF₆ octahedron, angles 82 to 98°; 6 more F at 3.69 Å]", "Rb": "8 F (6 at 2.90 and 2 at 3.04 Å)", "Al": "4 F at 1.68 Å [AlF₄ tetrahedron]", "F1": "1 Al at 1.68 Å and 1 Rb at 3.04 Å", "F2": "1 Al at 1.68 Å, 1 Rb at 2.90 Å and 1 Cs at 3.03 Å"}, "shortest_distances_of_other_pairs_Å": {"Cs–Al": 3.96}, "lowest_mixture_of_other_formulas": [{"formula": "CsAlF4", "space_group": "P-62m", "share_of_atoms": 0.5, "formation_energy_eV_per_atom": -3.653, "structure_is_from": "the Materials Project"}, {"formula": "RbAlF4", "space_group": "Pmmn", "share_of_atoms": 0.5, "formation_energy_eV_per_atom": -3.654, "structure_is_from": "the Materials Project"}], "energy_above_that_mixture_meV_per_atom": 112}, "notes_on_the_results": {"notes": ["The crystal's relaxation moved far from the starting structure.", "No moments survive from a start with parallel spins.", "The band gap is indirect, from a point near k = (0.08, 0.26, 1.03) to Γ. The least direct gap lies at Γ. Here k is in the reciprocal axes of the conventional cell."]}, "run_times": {"relaxation_and_ground_state": ["The learned potential PET-MAD, first guess at the structure, which DFT may not use (12 atoms): 20 s on 4 vCPUs (AMD EPYC).", "r²SCAN single point, 2 runs (12 atoms): 16 s (196 k-points) and 21 s (49 k-points, spin-polarised) on 4 vCPUs (Intel Xeon).", "r²SCAN relaxation, 2 runs (12 atoms): 11 s (50 k-points, 2 steps) and 26 s (49 k-points, 11 steps) on 4 vCPUs (Intel Xeon).", "r²SCAN single point with band energies, 2 runs (12 atoms, 50 k-points): 17 s (bands at 18 k-points) and 22 s (bands at 64 k-points) on 4 vCPUs (Intel Xeon).", "Together these used 8.9 vCPU-minutes."]}}